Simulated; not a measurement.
{"formula": "Sc6AsSe2S3", "space_group": "C2/m", "property": "orbital make-up of the electronic states", "method": {"name": "r²SCAN, with Löwdin's projections of the states", "program": "our DFT code", "known_error": "In our tests on 61 crystals, our DFT code and VASP agreed within 0.05 eV on a centre and 1 point on a share nine times in ten, but another choice of orbitals often changes a share by 10 to 60% of itself, and typically moves a centre by 0.1 eV, or by 0.3 for an early metal's d and 0.7 for a metal's p."}, "notes": ["Our DFT code projects the states on free atoms' orbitals, made orthogonal by Löwdin's method, and our own script averages over energy, so counts and shares are approximate.", "A shell's centre is the mean energy of the middle 80% of its filled states, over all its element's atoms, and its marks are the means around their 10% and 90% points. Its count includes its share of the bonds, so a formally empty shell has one too.", "Energies are from the Fermi level, and states are counted down to −17 eV. A shell may have gaps between its marks, so its centre is a mean and needn't be a level. Weight in a distant band can pull a mark far out, and the centre too.", "Densities of states are of both spins, and are converged to about 5%, except beside narrow peaks and in dips. Those at the Fermi level are averaged over about 0.1 eV, so beside a steep edge they take in its tail.", "The rest of the states lies in shells that aren't named, such as most elements' outer s, or in no orbital, as between the atoms. Most metals' empty p shells aren't projected on, so their neighbours' counts and shares take in part of that weight.", "The d shell of Sc is wide enough to take in part of the neighbours' states, so its weight in the filled states and at the Fermi level can be too high.", "These states are calculated without spin–orbit coupling, which would split Se 4p."], "structure": {"cell": {"a": 6.526, "b": 11.316, "c": 6.555, "beta": 109.41}, "sites": [["Sc", "4i", 0.2309, 0, 0.73], ["Sc", "8j", 0.2494, 0.3386, 0.7304], ["As", "2a", 0, 0, 0], ["Se", "4g", 0, 0.3339, 0], ["S", "2d", 0, 0.5, 0.5], ["S", "4h", 0, 0.1702, 0.5]], "relaxed_in": "r²SCAN", "starting_structure": "a calculated one from the Alexandria database"}, "values": {"filled_shells": {"Sc 3d": {"electrons_per_atom": 1.9, "centre_eV": -3.4, "lower_mark_eV": null, "upper_mark_eV": -0.3}, "As 4s": {"electrons_per_atom": 1.6, "centre_eV": -11.75, "lower_mark_eV": -11.8, "upper_mark_eV": -10.9}, "As 4p": {"electrons_per_atom": 4.1, "centre_eV": -3.45, "lower_mark_eV": -5.6, "upper_mark_eV": -2.7}, "Se 4p": {"electrons_per_atom": 4.8, "centre_eV": -4.85, "lower_mark_eV": -6.4, "upper_mark_eV": -3.5}, "S 3p": {"electrons_per_atom": 4.8, "centre_eV": -5.74, "lower_mark_eV": -6.9, "upper_mark_eV": -4.5}}, "states_at_the_fermi_level_per_eV_per_atom": 0.44, "mean_states_per_eV_per_atom_in_ranges_from_the_fermi_level": {"−1.5 to 0 eV": 0.27, "−0.3 to 0 eV": 0.42, "0 to 0.3 eV": 0.49, "0 to 1.5 eV": 0.91}, "shares_at_the_fermi_level_percent": {"Sc 3d": 87, "Se 4p": 3, "S 3p": 2, "As 4p": 1, "the rest": 7}, "states_at_the_fermi_level_per_eV_per_atom_of_its_element": {"Sc 3d": 0.76, "As 4s": 0.003, "As 4p": 0.077, "Se 4p": 0.068, "S 3p": 0.038}}, "ground_state": {"method": "r²SCAN", "program": "our DFT code", "energy_above_hull_meV_per_atom": 28, "magnetic_order": "none"}, "notes_on_the_results": {"notes": ["Part of Sc 3d lies far down, among the s bands, which pull its lower mark down to −9.3 eV, so that isn't given as a value.", "Within 1.5 eV of the Fermi level the density of states, per eV and atom and averaged over about 0.1 eV, is highest (1.66) at the upper end of that range. Within 1.5 eV of the Fermi level it is lowest (0.080) at the lower end of that range."]}, "run_times": {"this_property": ["Our DFT code, r²SCAN single point with density of states (12 atoms, 294 k-points, 1,584-point k-mesh for the density of states): 49 s on 16 vCPUs (AMD EPYC)."]}}